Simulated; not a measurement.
{"formula": "Ba2RhPd3As4", "space_group": "P-4m2", "property": "orbital make-up of the electronic states", "method": {"name": "r²SCAN, with Löwdin's projections of the states", "program": "our DFT code", "known_error": "In our tests on 61 crystals, our DFT code and VASP agreed within 0.05 eV on a centre and 1 point on a share nine times in ten, but another choice of orbitals often changes a share by 10 to 60% of itself, and typically moves a centre by 0.1 eV, or by 0.3 for an early metal's d and 0.7 for a metal's p."}, "notes": ["Our DFT code projects the states on free atoms' orbitals, made orthogonal by Löwdin's method, and our own script averages over energy, so counts and shares are approximate.", "A shell's centre is the mean energy of the middle 80% of its filled states, over all its element's atoms, and its marks are the means around their 10% and 90% points. Its count includes its share of the bonds, so a formally empty shell has one too.", "Energies are from the Fermi level, and states are counted down to −12 eV, or −17 for Ba 5p, As 4s and As 4p. A shell may have gaps between its marks, so its centre is a mean and needn't be a level. Weight in a distant band can pull a mark far out, and the centre too.", "Densities of states are of both spins, and are converged to about 5%, except beside narrow peaks and in dips. Those at the Fermi level are averaged over about 0.1 eV, so beside a steep edge they take in its tail.", "The rest of the states lies in shells that aren't named, such as most elements' outer s, or in no orbital, as between the atoms. Most metals' empty p shells aren't projected on, so their neighbours' counts and shares take in part of that weight.", "The empty d shell of Ba is projected on for the shares, and not for the counts.", "The d shell of Ba is wide enough to take in part of the neighbours' states, so its weight at the Fermi level can be too high.", "These states are calculated without spin–orbit coupling, which would split Ba 5p."], "values": {"filled_shells": {"Ba 5p": {"electrons_per_atom": 6.0, "centre_eV": -13.31, "lower_mark_eV": -13.7, "upper_mark_eV": -11.6}, "Rh 4d": {"electrons_per_atom": 8.5, "centre_eV": -2.32, "lower_mark_eV": -4.4, "upper_mark_eV": -0.6}, "Pd 4d": {"electrons_per_atom": 9.3, "centre_eV": -3.36, "lower_mark_eV": -5.0, "upper_mark_eV": -1.7}, "As 4s": {"electrons_per_atom": 1.7, "centre_eV": -11.22, "lower_mark_eV": -12.8, "upper_mark_eV": -5.9}, "As 4p": {"electrons_per_atom": 3.8, "centre_eV": -3.48, "lower_mark_eV": -5.7, "upper_mark_eV": -0.7}}, "states_at_the_fermi_level_per_eV_per_atom": 0.57, "mean_states_per_eV_per_atom_in_ranges_from_the_fermi_level": {"−1.5 to 0 eV": 0.58, "−0.3 to 0 eV": 0.6, "0 to 0.3 eV": 0.57, "0 to 1.5 eV": 0.42}, "shares_at_the_fermi_level_percent": {"As 4p": 37, "Rh 4d": 20, "Pd 4d": 19, "Ba 5d": 15, "As 4s": 3, "the rest": 6}, "states_at_the_fermi_level_per_eV_per_atom_of_its_element": {"Ba 5d": 0.42, "Rh 4d": 1.11, "Pd 4d": 0.37, "As 4s": 0.048, "As 4p": 0.53}}, "structure": {"cell": {"a": 4.543, "c": 10.171}, "sites": [["Ba", "2g", 0, 0.5, 0.2552], ["Rh", "1a", 0, 0, 0], ["Pd", "1b", 0.5, 0.5, 0], ["Pd", "2g", 0, 0.5, 0.6144], ["As", "1c", 0.5, 0.5, 0.5], ["As", "1d", 0, 0, 0.5], ["As", "2g", 0, 0.5, 0.8836]], "relaxed_in": "r²SCAN", "starting_structure": "a calculated one from the Alexandria database"}, "ground_state": {"method": "r²SCAN", "program": "our DFT code", "energy_above_hull_meV_per_atom": 58, "magnetic_order": "none"}, "notes_on_the_results": {"notes": ["Within 1.5 eV of the Fermi level the density of states, per eV and atom and averaged over about 0.1 eV, is highest (0.66) at −0.30 eV. Within 1.5 eV of the Fermi level it is lowest (0.27) at the upper end of that range."]}, "run_times": {"this_property": ["Our DFT code, r²SCAN single point with density of states, 2 runs (10 atoms, 256 k-points, 1,575-point k-mesh for the density of states): 32 to 37 s each on 16 vCPUs (AMD EPYC).", "Of these, the runs added for the analysis of the shells (methods run: r²SCAN) used 9.9 vCPU-minutes.", "Of these, the runs added for the analysis of the Fermi level (methods run: r²SCAN) used 8.5 vCPU-minutes.", "A calculation may also rest on runs that weren't added for it."]}}